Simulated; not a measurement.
{"formula": "NaLaFeO4", "space_group": "I4mm", "property": "magnetocrystalline anisotropy and orbital moments", "method": {"name": "r²SCAN with spin–orbit coupling, by second variation with a local stand-in for r²SCAN's exchange–correlation kernel in the spins' response", "program": "dft", "known_error": "On 20 ferromagnetic metals in our tests, given their measured structures and orders, it had the measured easy direction for 15 and the anisotropy constant within a factor of two for 10, but another order can reverse its sign."}, "notes": ["These values belong to the calculated collinear order, which may well not be the real one, and another order would have others.", "The finest k-mesh has 4,096 points, with 60 empty bands and a smearing of 0.1 eV.", "An element's sites are numbered as they come in the structure.", "The remaining notes are on the crystal's structure and ground state.", "r²SCAN+U can choose the wrong magnetic order, or give one to a crystal that really has none."], "caution": "The crystal's structure or ground state is in some doubt; see the notes after the results.", "values": {"anisotropy_constant_MJ_per_m3": null}, "structure": {"cell": {"a": 3.821, "c": 11.99}, "sites": [["Na", "2a", 0, 0, 0], ["La", "2a", 0, 0, 0.2879], ["Fe", "2a", 0, 0, 0.6322], ["O", "2a", 0, 0, 0.4787], ["O", "2a", 0, 0, 0.8021], ["O", "4b", 0, 0.5, 0.1465]], "relaxed_in": "r²SCAN+U (U = 2.5 eV on Fe)", "starting_structure": "a calculated one from the Alexandria database"}, "ground_state": {"method": "r²SCAN+U", "program": "dft", "energy_above_hull_meV_per_atom": 52, "magnetic_order": "ferromagnetic", "kind_of_order_is_decided_in_this_method": false}, "notes_on_the_results": {"notes": ["None of the figures below is given as a value, since it is an oxide or a halide that comes out as a metal, which is often false and then spoils the anisotropy.", "Spin–orbit coupling is added to the collinear state by second variation. In r²SCAN the spin moments within atomic spheres are Fe 3.06, O1 0.14, O3 0.12 μB. This calculation leaves out the U, so its moments and gap differ from the ground state's. The net spin moment gives μ₀M = 0.51 T.", "The spins come out lying in the plane at right angles to c. Along c they cost 0.067 meV per magnetic atom more, so K = −0.123 MJ/m³, to within about 0.008 from the k-points and their smearing.", "Orbital moments within atomic spheres, in second variation, with the spins along c and then along a, and positive where parallel to the atom's spin: Fe 0.018 and 0.007; O1 0.000 and 0.003; O3 0.003 and 0.001 μB.", "The remaining notes are on the crystal's structure and ground state.", "The magnetic order is undecided, since the lowest states are too close to rank with confidence.", "The Fe ions lie on a symmetry axis and, by a rough count from the net moment, may have their d level partly filled, and no run started from a Jahn–Teller distortion that alternates from ion to ion. So r²SCAN+U could have missed a gap that needs such a distortion, or an order of the orbitals or charges.", "The crystal comes out as a metal with its U, which suits insulators: a U favours moments, and an order of charges or orbitals that would open a gap can be missed."]}, "run_times": {"this_property": ["r²SCAN single point with force-theorem magnetic anisotropy (7 atoms, 512 k-points, spin-polarised): 94 s on 4 vCPUs (Intel Xeon).", "r²SCAN single point with force-theorem magnetic anisotropy (7 atoms, 512 k-points, 4,096-point k-mesh for the non-self-consistent bands, spin-polarised): 97 s on 16 vCPUs (Intel Xeon).", "pymatgen, Ewald sums of magnetic dipoles: 1 s on 4 vCPUs (AMD EPYC).", "Together these used 32 vCPU-minutes."]}}